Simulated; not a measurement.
{"formula": "Sr3Co2O5Cl2", "space_group": "Imm2", "property": "infrared spectrum", "method": {"name": "r²SCAN+U (U = 2.3 eV on Co), from the harmonic vibrations at Γ and the Born charges, with those charges from Berry phases, and with the electronic permittivity in HSE06", "program": "dft", "known_error": "In our tests of r²SCAN on 200 measured infrared and Raman lines of 41 crystals, half of the frequencies were within 1.6% and nine in ten within 7%, soft ones worst, but no intensity was compared with a measurement; none of those tests was on a magnet."}, "notes": ["In our tests HSE06's electronic permittivity was 5% below the measured one in MnO, and 7 to 25% below PBEsol+U's in four oxides.", "By symmetry, the optical modes are 5A2, seen in Raman spectra alone; and 11A1 + 6B1 + 11B2, seen in both Raman and infrared spectra.", "Only a few kinds of bond are examined in naming a mode's motion, so it may also stretch others.", "The magnetic order has less symmetry than the atoms, and the modes are averaged over its domains, so any splitting that it causes is left out.", "The lines are at their harmonic, transverse frequencies. Stability away from Γ wasn't calculated. Intensities are areas, averaged over directions and for a mole of the formula as it's written. A relative one has the largest as 100, and is null where symmetry forbids the line. Brackets give the direction of the field that is absorbed. Only the main shares of the kinetic energy are given.", "The remaining notes are on the crystal's structure and ground state.", "In our tests on oxides, the gap in r²SCAN with a U missed measured ones by 0.5 eV on average, and was about as often too wide as too narrow.", "r²SCAN+U can choose the wrong magnetic order, or give one to a crystal that really has none.", "With a U, an order of the d orbitals can distort a crystal far more than it really does."], "values": {"infrared_active_lines": 28, "strongest_line_cm-1": 542, "its_intensity_km_per_mol": 1971, "total_intensity_km_per_mol": 9468, "highest_polar_longitudinal_frequency_cm-1": 731, "lines": [{"frequency_cm-1": 63, "symmetry": "B2 (∥ b)", "relative_intensity": 0, "raman_active": true, "kinetic_energy": "Sr 55%, Co 20%"}, {"frequency_cm-1": 70, "symmetry": "A2", "relative_intensity": null, "raman_active": true, "kinetic_energy": "Sr 58%, Co 17%"}, {"frequency_cm-1": 84, "symmetry": "A1 (∥ c)", "relative_intensity": 3, "raman_active": true, "kinetic_energy": "Sr 90%"}, {"frequency_cm-1": 87, "symmetry": "B1 (∥ a)", "relative_intensity": 6, "raman_active": true, "kinetic_energy": "Sr 86%"}, {"frequency_cm-1": 109, "symmetry": "A1 (∥ c)", "relative_intensity": 0, "raman_active": true, "kinetic_energy": "Sr 63%, Cl 22%"}, {"frequency_cm-1": 109, "symmetry": "B2 (∥ b)", "relative_intensity": 15, "raman_active": true, "kinetic_energy": "Cl 60%, Sr 36%"}, {"frequency_cm-1": 141, "symmetry": "B2 (∥ b)", "relative_intensity": 1, "raman_active": true, "kinetic_energy": "Co 45%, Sr 38%"}, {"frequency_cm-1": 143, "symmetry": "A1 (∥ c)", "relative_intensity": 2, "raman_active": true, "kinetic_energy": "Co 36%, Cl 24%, O 23%"}, {"frequency_cm-1": 150, "symmetry": "B1 (∥ a)", "relative_intensity": 0, "raman_active": true, "kinetic_energy": "Cl 44%, Co 26%, O 20%"}, {"frequency_cm-1": 163, "symmetry": "B2 (∥ b)", "relative_intensity": 0, "raman_active": true, "kinetic_energy": "Co 53%, Cl 19%, Sr 16%"}, {"frequency_cm-1": 169, "symmetry": "A2", "relative_intensity": null, "raman_active": true, "kinetic_energy": "Co 57%, Cl 29%"}, {"frequency_cm-1": 172, "symmetry": "A1 (∥ c)", "relative_intensity": 20, "raman_active": true, "kinetic_energy": "Cl 49%, Sr 31%, O 16%"}, {"frequency_cm-1": 177, "symmetry": "B2 (∥ b)", "relative_intensity": 11, "raman_active": true, "kinetic_energy": "Sr 74%"}, {"frequency_cm-1": 185, "symmetry": "B1 (∥ a)", "relative_intensity": 11, "raman_active": true, "kinetic_energy": "Sr 46%, Cl 32%"}, {"frequency_cm-1": 186, "symmetry": "A1 (∥ c)", "relative_intensity": 9, "raman_active": true, "kinetic_energy": "Co 37%, O 37%, Cl 16%"}, {"frequency_cm-1": 189, "symmetry": "B2 (∥ b)", "relative_intensity": 0, "raman_active": true, "kinetic_energy": "Cl 69%, Sr 27%"}, {"frequency_cm-1": 199, "symmetry": "A2", "relative_intensity": null, "raman_active": true, "kinetic_energy": "Cl 58%, Sr 29%"}, {"frequency_cm-1": 210, "symmetry": "A1 (∥ c)", "relative_intensity": 2, "raman_active": true, "kinetic_energy": "Cl 64%, Sr 23%"}, {"frequency_cm-1": 218, "symmetry": "B1 (∥ a)", "relative_intensity": 45, "raman_active": true, "kinetic_energy": "O 66%, Co 32%"}, {"frequency_cm-1": 261, "symmetry": "B2 (∥ b)", "relative_intensity": 0, "raman_active": true, "kinetic_energy": "O 98%"}, {"frequency_cm-1": 262, "symmetry": "A2", "relative_intensity": null, "raman_active": true, "kinetic_energy": "O 81%", "motion": "stretches Co–O"}, {"frequency_cm-1": 269, "symmetry": "B1 (∥ a)", "relative_intensity": 78, "raman_active": true, "kinetic_energy": "O 86%", "motion": "stretches Co–O"}, {"frequency_cm-1": 270, "symmetry": "A1 (∥ c)", "relative_intensity": 10, "raman_active": true, "kinetic_energy": "O 56%, Co 38%"}, {"frequency_cm-1": 275, "symmetry": "A1 (∥ c)", "relative_intensity": 23, "raman_active": true, "kinetic_energy": "O 79%, Co 15%"}, {"frequency_cm-1": 300, "symmetry": "B2 (∥ b)", "relative_intensity": 0, "raman_active": true, "kinetic_energy": "O 85%"}, {"frequency_cm-1": 301, "symmetry": "A1 (∥ c)", "relative_intensity": 68, "raman_active": true, "kinetic_energy": "O 82%, Co 16%"}, {"frequency_cm-1": 372, "symmetry": "B2 (∥ b)", "relative_intensity": 35, "raman_active": true, "kinetic_energy": "O 81%"}, {"frequency_cm-1": 452, "symmetry": "A1 (∥ c)", "relative_intensity": 2, "raman_active": true, "kinetic_energy": "O 76%, Co 20%"}, {"frequency_cm-1": 477, "symmetry": "A2", "relative_intensity": null, "raman_active": true, "kinetic_energy": "O 100%", "motion": "stretches Co–O"}, {"frequency_cm-1": 482, "symmetry": "B1 (∥ a)", "relative_intensity": 22, "raman_active": true, "kinetic_energy": "O 100%", "motion": "stretches Co–O"}, {"frequency_cm-1": 534, "symmetry": "B2 (∥ b)", "relative_intensity": 0, "raman_active": true, "kinetic_energy": "O 95%", "motion": "stretches Co–O"}, {"frequency_cm-1": 542, "symmetry": "A1 (∥ c)", "relative_intensity": 100, "raman_active": true, "kinetic_energy": "O 94%", "motion": "stretches Co–O"}, {"frequency_cm-1": 714, "symmetry": "B2 (∥ b)", "relative_intensity": 14, "raman_active": true, "kinetic_energy": "O 93%", "motion": "stretches Co–O"}]}, "structure": {"cell": {"a": 4.075, "b": 23.987, "c": 3.76}, "sites": [["Sr", "2a", 0, 0, 0], ["Sr", "4d", 0, 0.1552, 0.0044], ["Co", "4d", 0, 0.4218, 0.0071], ["O", "2b", 0, 0.5, 0.973], ["O", "4d", 0, 0.0847, 0.5039], ["O", "4d", 0, 0.4076, 0.4985], ["Cl", "4d", 0, 0.2961, 0.0031]], "relaxed_in": "r²SCAN+U (U = 2.3 eV on Co)", "starting_structure": "a measured one from the Crystallography Open Database"}, "ground_state": {"method": "r²SCAN+U", "program": "dft", "energy_above_hull_meV_per_atom": 16, "magnetic_order": "antiferromagnetic"}, "notes_on_the_results": {"notes": ["The Born charges, as means over directions and each element's atoms, are 2.44 for Sr, 3.95 for Co, −2.48 for O and −1.40 for Cl. A line's dipole needn't follow from the mean Born charges, since their principal values run from 1.40 to 2.96 for Sr, from 2.39 to 5.32 for Co, from −4.79 to −1.58 for O and from −1.78 to −1.16 for Cl.", "The remaining notes are on the crystal's structure and ground state.", "The crystal's relaxation began in space group I4/mmm with 12 atoms in the primitive cell, and didn't keep that symmetry."]}, "run_times": {"this_property": ["r²SCAN+U finite-difference Γ-point phonons with their ground state (24 atoms, 50 k-points, spin-polarised): 29 min on 16 vCPUs (AMD EPYC).", "r²SCAN+U single point with Berry-phase polarisation, 73 runs (24 atoms, 108 k-points, spin-polarised): 36 s to 3.8 min each on 16 vCPUs (AMD EPYC), summing to 85 min.", "HSE06 single point (24 atoms, 16 k-points, spin-polarised): 26 min on 16 vCPUs (AMD EPYC).", "HSE06 DFPT permittivity and Born charges with their ground state (24 atoms, 16 k-points, further k-points of its own for the field's response, spin-polarised): 14 min on 32 vCPUs (AMD EPYC).", "Together these used 45 vCPU-hours."]}}